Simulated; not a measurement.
{"conductor": "Mo (bcc)", "grain_boundary": "asymmetric 33.6° boundary (-2 -13 5)/(-3 -3 2) (Σ33)", "guest": "O", "series": ["One O atom in each repeat of the asymmetric 33.6° boundary (-2 -13 5)/(-3 -3 2) (Σ33) of Mo (bcc)"], "method_of_the_energies": "Plane-wave PAW DFT in our DFT code, at 0 K, without vibrations or spin–orbit coupling. The periodic cell has 282 atoms, and two boundaries about 16 Å apart, which an inversion makes alike. r²SCAN relaxed its atoms (to 0.015 eV/Å, on a coarser mesh, and without the program's test for saddles) and its third vector. The energies are single points on a mesh of 16 k-points in the whole zone, in a single layer along the normal, with a Gaussian smearing of 0.15 eV extrapolated to none, and with the search for lower electronic states on. Those in PBEsol and RPBE are on r²SCAN's structures, scaled evenly to each method's own bulk volume. The plane waves fade out smoothly around 540 eV in r²SCAN, 510 eV in PBEsol and 510 eV in RPBE. The segregation energy is the cost of moving the guest to the boundary from the perfect crystal, so a negative one favours the boundary. In the perfect crystal the guest has the lowest of 3 forms that r²SCAN relaxed, in holes that a learned potential proposed or in an atom's place. That cell is fixed, and has 144 sites and 64 k-points. Any of the host's atoms that are gained or lost count at the bulk's energy. The clean boundary has the same cutoffs and k-points.", "method_of_the_resistance": "Landauer transmission at zero bias between two semi-infinite perfect crystals, from plane-wave PAW DFT in our DFT code, in r²SCAN, PBEsol and LAK (the meta-GGA of Lebeda, Aschebrock and Kümmel), all on one structure. The junction's potential comes from a slab of 407 atoms, with about 15 Å or more of each crystal, k-points that span 38 Å or more, a Gaussian smearing of 0.1 eV and no search for lower electronic states. Each crystal's potential comes from a bulk run of its own. The plane waves fade out smoothly around 540 eV in r²SCAN, 510 eV in PBEsol and 570 eV in LAK. The conductance per area, G, is averaged over the electrons' energies at 300 K, with the atoms at rest, and is summed over 42 inequivalent k-points in r²SCAN, on a fixed mesh of 10×8. With G₁ and G₂ the perfect crystals' ballistic conductances, the specific resistance is 1/G − (1/G₁ + 1/G₂)/2, a formula that takes the arriving electrons' directions to be randomised. 1 fΩ m² is 10⁻¹⁵ Ω m². The junction is one boundary of the periodic cell, cut midway to the next on each side, and not relaxed again. The program's second, refined self-consistent run was left out.", "structure_found_by": "The clean boundary is the lowest that r²SCAN relaxed after a search on learned potentials. The learned potential PET-MAD relaxed one O atom in each of 231 of the boundary's holes, which gave 90 unlike sites that lie within 4 Å of its plane and beside a disturbed atom. This series takes that potential's three lowest, and others spread evenly over its ranks. This one was number 3 from the lowest, and r²SCAN relaxed it, with no annealing. The guests repeat with the cell.", "tests": "For three lone O and C atoms at such boundaries in Ru and Cu, finer meshes at the boundary changed the segregation energy by at most 0.025 eV (2.5%). A finer sum over k-points, with 15 Å of each crystal in place of 11, changed the added resistance by at most 3% of itself. Thicker grains weren't tested with a guest. Without one, grains about 1.7 times as thick changed the resistance by 7% in MoSi2, by 4% in Cu and by under 2% in seven other conductors. On 15 ordered grain boundaries in 11 conductors, 25 Å of each crystal in the slab changed the resistance by at most 0.5%. As a second code, SIESTA with TBtrans repeated 21 of our smaller general boundaries and faults in PBEsol, on the same structures and by the same formula. Of those, 9 had guests, and all were drawn at random. Our DFT code's whole resistance differed from SIESTA's by a median 0.9%, and by at most 19%.", "lab_check": "We found no usable measurement of what a known amount of an impurity adds to a boundary's resistance. On elemental metals' clean boundaries this method missed its lab check, as in earlier studies, since real polycrystals resisted up to several times as much. These energies haven't been compared with measurements.", "geometry": {"chosen": "At random, from the boundaries with unlike planes on the two sides that fit a small periodic cell, are turned by over 15° and lie over 10° from a symmetric one, leaving out those near Σ3 to Σ11. It stands for a general boundary, but isn't a draw from a real film's.", "lower grain": {"plane": "(-2 -13 5)", "along_x": "[-1 -1 -3]"}, "upper grain": {"plane": "(-3 -3 2)", "along_x": "[-1 -1 -3]"}, "disorientation_deg": 33.6, "that_smallest_equivalent_rotation's_axis_from_the_boundary's_normal_deg": 90, "sigma": 33, "largest_strain_of_either_grain_in_the_plane_percent": 0.0, "r²SCAN_lattice_constants_A": [3.151, 3.151, 3.151]}, "guests_per_nm2": 0.72, "segregation_energy_eV": {"r²SCAN": -2.23, "PBEsol": -2.21, "RPBE": -2.1}, "resistance": {"r²SCAN": {"specific_resistance_fOhm_m2": 0.891, "conductance_per_fOhm_m2": 0.5833, "perfect_crystal's_ballistic_conductance_per_fOhm_m2": {"lower grain": 1.22, "upper grain": 1.21}, "percent_of_channels_reflected": {"lower grain": 52.3, "upper grain": 51.6}, "percent_that_must_reflect_for_want_of_a_channel_at_the_same_wavevector_of_this_cell": {"lower grain": 6.0, "upper grain": 4.0}, "change_in_the_resistance_on_every_other_k_point_percent": 1.7}, "PBEsol": {"specific_resistance_fOhm_m2": 0.86, "conductance_per_fOhm_m2": 0.6036, "perfect_crystal's_ballistic_conductance_per_fOhm_m2": {"lower grain": 1.27, "upper grain": 1.24}, "percent_of_channels_reflected": {"lower grain": 52.3, "upper grain": 51.5}, "percent_that_must_reflect_for_want_of_a_channel_at_the_same_wavevector_of_this_cell": {"lower grain": 5.0, "upper grain": 4.0}, "change_in_the_resistance_on_every_other_k_point_percent": 1.8}, "LAK": {"specific_resistance_fOhm_m2": 0.942, "conductance_per_fOhm_m2": 0.5571, "perfect_crystal's_ballistic_conductance_per_fOhm_m2": {"lower grain": 1.18, "upper grain": 1.17}, "percent_of_channels_reflected": {"lower grain": 52.7, "upper grain": 52.3}, "percent_that_must_reflect_for_want_of_a_channel_at_the_same_wavevector_of_this_cell": {"lower grain": 6.0, "upper grain": 5.0}, "change_in_the_resistance_on_every_other_k_point_percent": 1.0}}, "its_range_across_methods_as_percent_of_their_mean": 9.2, "resistivity_that_one_such_boundary_across_a_line_every_10_nm_would_add_uOhm_cm": {"r²SCAN": 8.91, "PBEsol": 8.6, "LAK": 9.42}, "the_clean_boundary": {"r²SCAN_energy_J_m2": 2.08, "specific_resistance_fOhm_m2": {"r²SCAN": 0.838, "PBEsol": 0.813, "LAK": 0.886}}, "added_resistance": {"fOhm_m2": {"r²SCAN": 0.053, "PBEsol": 0.047, "LAK": 0.056}, "as_percent_of_the_clean": {"r²SCAN": 6.3, "PBEsol": 5.7, "LAK": 6.3}, "agreement": "Every method has the resistance rise.", "fOhm_m2_on_every_other_k_point": {"r²SCAN": 0.056, "PBEsol": 0.052, "LAK": 0.055}}, "the_boundary": {"about": "In r²SCAN, against the perfect crystal with as many atoms. An atom is disturbed if its dozen or so nearest neighbours lie, as a root mean square, over 0.27 Å from their places on either side. Those counts, the distances and the holes are of the host's atoms alone. A guest's neighbours reach to 1.25 times its shortest bond to another element, allowing for the atoms' sizes.", "guests": [{"height_over_the_boundary's_plane_A": -0.4, "neighbours_A": [["Mo", 2.02], ["Mo", 2.03], ["Mo", 2.13], ["Mo", 2.16], ["Mo", 2.23]], "Voronoi_volume_A3": 11.9, "Bader_charge_e": -1.24}], "the_guest_in_the_bulk": {"sort": "an added atom", "neighbours_A": [["Mo", 1.94], ["Mo", 1.94], ["Mo", 2.12], ["Mo", 2.2], ["Mo", 2.28], ["Mo", 2.42]], "Voronoi_volume_A3": 9.8, "Bader_charge_e": -1.28}, "farthest_that_a_host_atom_moved_A": 0.61, "with_the_guests": {"repeat's_area_A2": 139.7, "excess_volume_A3_per_A2": 0.29, "disturbed_atoms_per_nm2": 30.1, "thickness_of_their_layer_A": 5.6, "change_in_pairs_within_3.8_A_per_nm2": {"Mo–Mo": -10.0}, "shortest_distances_A": {"Mo–Mo": {"here": 2.49, "in_the_bulk": 2.73}}, "roomiest_hole's_distance_to_its_atoms_A": {"here": 2.25, "in_the_bulk": 1.76}}, "clean": {"repeat's_area_A2": 139.7, "excess_volume_A3_per_A2": 0.24, "disturbed_atoms_per_nm2": 31.5, "thickness_of_their_layer_A": 5.3, "change_in_pairs_within_3.8_A_per_nm2": {"Mo–Mo": -8.6}, "shortest_distances_A": {"Mo–Mo": {"here": 2.5, "in_the_bulk": 2.73}}, "roomiest_hole's_distance_to_its_atoms_A": {"here": 2.09, "in_the_bulk": 1.76}}}, "structure": {"repeat_in_the_plane_A": [[10.4499, 0.0, 0.0], [0.0, 13.3676, 0.0]], "lower_crystal": {"fills_the_heights_below_A": 0.0, "vectors_A": [[-5.225, 0.0, 0.0], [0.0, -13.3676, 0.0], [0.475, 5.1985, 0.2239]], "atoms_A": [["Mo", 7.6, 4.085, -0.112]]}, "atoms_between_A": [["Mo", 2.849, 9.282, 0.107], ["Mo", 8.072, 9.287, 0.109], ["Mo", 8.553, 1.114, 0.337], ["Mo", 3.329, 1.112, 0.341], ["Mo", 9.025, 6.317, 0.562], ["Mo", 3.8, 6.312, 0.562], ["Mo", 4.272, 11.511, 0.784], ["Mo", 9.496, 11.515, 0.787], ["Mo", 9.977, 3.345, 1.006], ["Mo", 4.751, 3.343, 1.011], ["Mo", -0.001, 8.542, 1.228], ["Mo", 5.225, 8.541, 1.23], ["Mo", 0.479, 0.371, 1.456], ["Mo", 5.704, 0.373, 1.457], ["Mo", 6.179, 5.567, 1.678], ["Mo", 0.951, 5.57, 1.679], ["Mo", 1.421, 10.77, 1.914], ["Mo", 6.648, 10.773, 1.919], ["Mo", 7.125, 2.602, 2.129], ["Mo", 1.904, 2.601, 2.132], ["Mo", 2.373, 7.79, 2.342], ["Mo", 7.599, 7.796, 2.353], ["Mo", 2.855, 12.997, 2.579], ["Mo", 8.077, 12.998, 2.58], ["Mo", 8.553, 4.826, 2.797], ["Mo", 3.337, 4.821, 2.803], ["Mo", 3.793, 10.023, 3.015], ["Mo", 9.018, 10.025, 3.023], ["Mo", 9.497, 1.856, 3.235], ["Mo", 4.275, 1.862, 3.265], ["Mo", 9.966, 7.044, 3.465], ["Mo", 4.746, 7.048, 3.477], ["Mo", 5.217, 12.25, 3.695], ["Mo", -0.003, 12.257, 3.704], ["Mo", 0.499, 4.091, 3.918], ["Mo", 5.708, 4.085, 3.943], ["Mo", 0.941, 9.274, 4.126], ["Mo", 6.174, 9.277, 4.136], ["Mo", 1.435, 1.107, 4.347], ["Mo", 6.645, 1.12, 4.351], ["Mo", 7.107, 6.286, 4.575], ["Mo", 1.895, 6.284, 4.582], ["Mo", 2.359, 11.506, 4.824], ["Mo", 7.586, 11.52, 4.852], ["Mo", 8.08, 3.378, 5.029], ["Mo", 2.872, 3.364, 5.061], ["Mo", 3.332, 8.533, 5.23], ["Mo", 8.54, 8.551, 5.26], ["Mo", 9.019, 0.395, 5.462], ["Mo", 3.804, 0.368, 5.487], ["Mo", 9.512, 5.524, 5.696], ["Mo", 4.274, 5.528, 5.711], ["Mo", 4.703, 10.742, 5.909], ["Mo", 9.905, 10.739, 5.917], ["Mo", 0.001, 2.647, 6.073], ["Mo", 5.249, 2.63, 6.198], ["Mo", 0.463, 7.799, 6.324], ["Mo", 5.685, 7.821, 6.366], ["Mo", 6.164, 13.017, 6.562], ["Mo", 0.912, 13.024, 6.589], ["Mo", 6.696, 4.784, 6.933], ["Mo", 1.446, 4.75, 6.957], ["Mo", 1.891, 9.928, 7.006], ["Mo", 7.087, 9.966, 7.046], ["Mo", 7.635, 1.969, 7.186], ["Mo", 2.485, 1.896, 7.204], ["Mo", 8.047, 7.019, 7.348], ["Mo", 2.836, 7.074, 7.36], ["Mo", 3.24, 12.355, 7.731], ["Mo", 8.442, 12.454, 7.802], ["Mo", 3.847, 4.081, 8.236], ["Mo", 4.174, 9.141, 8.301], ["Mo", 9.348, 8.994, 8.388], ["Mo", 10.385, 1.732, 8.391], ["Mo", 5.064, 1.089, 8.407], ["Mo", 0.087, 6.35, 8.433], ["Mo", 5.279, 6.316, 8.444], ["O", 10.388, 13.085, 8.478], ["Mo", 0.298, 11.094, 8.603], ["Mo", 5.483, 11.458, 8.606], ["Mo", 9.171, 4.095, 8.668], ["Mo", 2.573, 6.188, 9.679], ["Mo", 7.788, 6.204, 9.689], ["Mo", 2.571, 1.8, 9.711], ["Mo", 7.796, 1.815, 9.717], ["Mo", 7.922, 10.791, 9.734], ["Mo", 2.689, 10.775, 9.754], ["Mo", 6.493, 8.556, 9.997], ["Mo", 6.339, 3.963, 10.069], ["Mo", 1.289, 8.518, 10.07], ["Mo", 1.15, 4.001, 10.147], ["Mo", 1.192, 13.032, 10.32], ["Mo", 6.563, 13.011, 10.388], ["Mo", 4.983, 1.846, 10.953], ["Mo", 10.184, 6.279, 10.959], ["Mo", 4.965, 6.25, 10.962], ["Mo", 10.174, 1.873, 11.002], ["Mo", 5.041, 10.673, 11.019], ["Mo", 10.237, 10.686, 11.057], ["Mo", 3.583, 8.465, 11.531], ["Mo", 3.612, 12.965, 11.539], ["Mo", 8.801, 8.469, 11.54], ["Mo", 3.548, 4.02, 11.559], ["Mo", 8.763, 4.043, 11.568], ["Mo", 8.843, 12.979, 11.656], ["Mo", 7.331, 6.269, 12.258], ["Mo", 2.121, 6.265, 12.263], ["Mo", 2.142, 1.828, 12.285], ["Mo", 7.353, 1.844, 12.301], ["Mo", 2.161, 10.719, 12.318], ["Mo", 7.386, 10.709, 12.33], ["Mo", 5.955, 8.48, 12.901], ["Mo", 5.932, 4.045, 12.905], ["Mo", 0.734, 8.483, 12.91], ["Mo", 0.714, 4.053, 12.921], ["Mo", 0.744, 12.966, 12.94], ["Mo", 5.948, 12.956, 12.966], ["Mo", 9.73, 6.265, 13.596], ["Mo", 4.5, 6.261, 13.598], ["Mo", 4.509, 1.819, 13.615], ["Mo", 4.524, 10.714, 13.622], ["Mo", 9.739, 1.836, 13.637], ["Mo", 9.754, 10.709, 13.641], ["Mo", 3.098, 8.485, 14.257], ["Mo", 8.324, 8.485, 14.263], ["Mo", 3.089, 4.044, 14.267], ["Mo", 3.106, 12.958, 14.27], ["Mo", 8.316, 4.048, 14.273], ["Mo", 8.333, 12.959, 14.293], ["Mo", 6.885, 6.266, 14.936], ["Mo", 1.66, 6.266, 14.944], ["Mo", 1.674, 10.722, 14.958], ["Mo", 1.667, 1.817, 14.96], ["Mo", 6.898, 10.719, 14.961], ["Mo", 6.888, 1.817, 14.963], ["Mo", 5.47, 8.491, 15.609], ["Mo", 5.469, 4.038, 15.611], ["Mo", 0.247, 8.489, 15.619], ["Mo", 0.249, 4.044, 15.625], ["Mo", 5.481, 12.95, 15.636], ["Mo", 0.26, 12.954, 15.64]], "upper_crystal": {"fills_the_heights_above_A": 15.961, "vectors_A": [[0.0, -4.4559, 0.0], [5.225, 0.0, 0.0], [-1.425, 2.2279, 0.6717]], "atoms_A": [["Mo", 10.694, 12.951, 15.625]]}}, "run_times": ["relaxations of the guest in the boundary's holes, on the learned potential PET-MAD (282 atoms): 1,142 s on 32 vCPUs (AMD EPYC).", "r²SCAN relaxation of the boundary with its guest, in our DFT code (282 atoms): 26 s on one H200.", "r²SCAN single points of the grains' perfect crystals, in our DFT code, 2 runs (1 atoms): 9 to 13 s each on one H200.", "r²SCAN relaxation of the clean boundary, in our DFT code (280 atoms): 13 s on one H200.", "relaxations of the guest in the perfect crystal's holes, on the learned potential PET-MAD (145 atoms): 72 s on 32 vCPUs (AMD EPYC).", "r²SCAN relaxation of the guest in the perfect crystal, in our DFT code, 3 runs (144 to 145 atoms): 22 to 33 s each on one H200.", "r²SCAN single point of the perfect supercell, in our DFT code, 2 runs (144 atoms): 8 to 79 s each on one H200.", "r²SCAN single point of the guest in the perfect crystal, in our DFT code (145 atoms): 90 s on one H200.", "PBEsol relaxation of the bulk, in our DFT code (1 atoms): 7 s on 16 vCPUs (AMD EPYC).", "PBEsol single point of the guest in the perfect crystal, in our DFT code (145 atoms): 57 s on one H200.", "PBEsol single point of the perfect supercell, in our DFT code (144 atoms): 38 s on one H200.", "RPBE relaxation of the bulk, in our DFT code (1 atoms): 9 s on 16 vCPUs (AMD EPYC).", "RPBE single point of the guest in the perfect crystal, in our DFT code (145 atoms): 58 s on one H200.", "RPBE single point of the perfect supercell, in our DFT code (144 atoms): 38 s on one H200.", "r²SCAN single point of the bicrystal with its guests, in our DFT code (282 atoms): 169 s on one H200.", "PBEsol single point of the bicrystal with its guests, in our DFT code (282 atoms): 91 s on one H200.", "PBEsol single points of the grains' perfect crystals, in our DFT code (1 atoms): 11 s on one H200.", "RPBE single point of the bicrystal with its guests, in our DFT code (282 atoms): 97 s on one H200.", "RPBE single points of the grains' perfect crystals, in our DFT code (1 atoms): 14 s on one H200.", "r²SCAN single point of the bicrystal, in our DFT code (280 atoms): 155 s on one H200.", "PBEsol single point of the bicrystal, in our DFT code (280 atoms): 84 s on one H200.", "RPBE single point of the bicrystal, in our DFT code (280 atoms): 87 s on one H200.", "r²SCAN transmission in our DFT code, 2 runs (406 to 407 atoms): 482 to 493 s each on one H200.", "PBEsol transmission in our DFT code, 2 runs (406 to 407 atoms): 444 to 449 s each on one H200.", "LAK transmission in our DFT code, 2 runs (406 to 407 atoms): 507 to 528 s each on one H200.", "r²SCAN relaxation of the boundary with its guests taken out again, in our DFT code (280 atoms): 28 s on one H200."]}